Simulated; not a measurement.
{"formula": "BaPtGa", "space_group": "P2_13", "property": "surface energy and work function", "of": {"face": "(1 1 1)", "terminations": ["Pt, with 3 Ga at 0.39 Å beneath it as cut", "Ba, with Ga at 0.33 Å beneath it as cut"]}, "method": {"name": "r²SCAN on a slab", "program": "dft", "known_error": "In our r²SCAN tests, work functions were 0.2 eV too low on average and up to 0.7 (37 faces of 16 crystals), and five elements' mean surface energies within 21% of measurement; compounds' are untested."}, "notes": ["The surface stress is rough: in our test on one face of a metal, it went from 0.8 to 1.9 N/m with the mesh and the thickness.", "The cut breaks 15.9 Ba–Ga (3.63 to 3.71 Å), 7.3 Ba–Pt (3.41 Å) and 3.7 Pt–Ga (2.48 Å) bonds per nm², for the two new faces together.", "The slab's two sides differ, so its energy and stress are their means, and any pair of numbers is in the order of the terminations.", "The slab is bare and stoichiometric. A learned potential (PET-OMat) chose its cut and starting positions, from which r²SCAN relaxed it, with its middle held. A reconstruction may have been missed, and no other thickness was tried.", "The values leave out spin–orbit coupling."], "values": {"mean_surface_energy_J_per_m2": 0.79, "work_function_eV": [3.6, 3.05], "mean_tensile_surface_stress_averaged_over_directions_N_per_m": 0.0, "outer_atoms_move_out_from_slab_middle_A": [{"Pt": -0.04}, {"Ba": -0.02}]}, "structure": {"cell": {"a": 6.873}, "sites": [["Ba", "4a", 0.0954, 0.0954, 0.0954], ["Pt", "4a", 0.8338, 0.8338, 0.8338], ["Ga", "4a", 0.4006, 0.4006, 0.4006]], "relaxed_in": "r²SCAN", "starting_structure": "a calculated one, made by putting other elements into a structure from the Materials Project or the Crystallography Open Database and relaxing it with the learned potential PET-OMat", "slab": {"atoms": 36, "thickness_A": 11.9, "surface_cell": {"a": 9.72, "b": 9.72, "gamma": 60.0}}}, "ground_state": {"method": "r²SCAN", "program": "dft", "energy_above_hull_meV_per_atom": 0, "magnetic_order": "none"}, "notes_on_the_results": {"notes": ["Another cut of this face gives 0.8 J/m², as the mean of its two sides."]}, "run_times": {"this_property": ["The learned potential PET-OMat, first guess at the structure, which DFT may not use (12 atoms): 8 s on 4 vCPUs (AMD EPYC).", "The learned potential PET-OMat, screening and relaxations of candidate slabs, 3 runs (at most 112 atoms): from 63 s (1 face) to 2.3 min (9 faces) on 16 vCPUs, summing to 4.6 min.", "r²SCAN relaxation in a fixed cell, 5 runs (cell with vacuum): from 23 s (36 atoms, 16 k-points, 5 steps) to 1.8 min (36 atoms, 24 k-points, 6 steps) on 16 vCPUs (AMD EPYC), summing to 4.7 min.", "r²SCAN single point, 6 runs: from 25 s (12 atoms, 640 k-points) to 2.2 min (24 atoms, 64 k-points, cell with vacuum) on 16 vCPUs, summing to 6.3 min.", "r²SCAN single point (12 atoms, 672 k-points): 3.0 min on 4 vCPUs (Intel Xeon 6975P-C).", "r²SCAN single point (12 atoms, 612 k-points): 5 s on one H100 GPU.", "Together these used 4.4 vCPU-hours and 5 s of an H100.", "These runs were for 5 cuts of its faces together."]}}